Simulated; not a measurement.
{"formula": "CuMg3Sn2S8", "space_group": "Imm2", "property": "electric field gradients and quadrupole couplings", "method": {"name": "r²SCAN", "program": "dft", "known_error": "In our tests on 74 crystals, none a known magnet or with a U, 83 quadrupole couplings lay typically 10% from the measured ones, but small ones can be far off, and in four salts with nearly degenerate d orbitals Fe's Mössbauer splittings were mostly 1.6 to 3 times too large."}, "notes": ["The gradients are for atoms at rest. Vzz is the tensor's principal value of largest size. A coupling is the size of eQVzz/h, for the isotope's tabulated quadrupole moment Q (Stone, IAEA, INDC(NDS)-0833, 2021). A site's number counts its element's sites in the structure's order.", "Spin–orbit coupling is left out, which can move the gradients at and beside Sn. In our tests it moved some heavy elements' by next to nothing, and Bi's in Bi₂Se₃ by over half.", "The gradients are those of the magnetic state, whose order, uneven filling of the orbitals or slight distortion can give a site a gradient or an asymmetry that the structure's symmetry forbids. Where it makes a site's atoms differ, the largest is given. An NQR line leaves out the hyperfine field of that order, which would split it.", "The remaining notes are on the crystal's structure and ground state.", "r²SCAN can give a metal moments that are too large, or that the real one lacks, and can choose the wrong order."], "caution": "Some of these results are doubtful; see the notes after them.", "structure": {"cell": {"a": 7.375, "b": 7.531, "c": 10.474}, "sites": [["Cu", "2a", 0, 0, 0], ["Mg", "2b", 0, 0.5, 0.2823], ["Mg", "4c", 0.2503, 0, 0.3897], ["Sn", "4d", 0, 0.2502, 0.6402], ["S", "4c", 0.24, 0, 0.6346], ["S", "4c", 0.2524, 0, 0.1409], ["S", "4d", 0, 0.23, 0.4017], ["S", "4d", 0, 0.2585, 0.8821]], "relaxed_in": "r²SCAN", "starting_structure": "a calculated one from the Materials Project"}, "values": {"sites": {"Cu": {"Vzz_1e21_V_per_m2": 1.49, "asymmetry": 0.18, "Vzz_axis": "along c", "isotope": "63Cu", "quadrupole_coupling_size_MHz": 7.9, "highest_NQR_line_MHz": 3.97}, "Mg1": {"Vzz_1e21_V_per_m2": -0.81, "asymmetry": 0.81, "isotope": "25Mg", "quadrupole_coupling_size_MHz": 3.91, "highest_NQR_line_MHz": 1.07}, "Mg2": {"Vzz_1e21_V_per_m2": 0.33, "asymmetry": 0.31, "isotope": "25Mg", "quadrupole_coupling_size_MHz": 1.59, "highest_NQR_line_MHz": 0.47}, "Sn": {"Vzz_1e21_V_per_m2": -7.72, "asymmetry": 0.19}, "S1": {"Vzz_1e21_V_per_m2": -8.34, "asymmetry": 0.47, "isotope": "33S", "quadrupole_coupling_size_MHz": 14.0, "highest_NQR_line_MHz": 7.26}, "S2": {"Vzz_1e21_V_per_m2": -9.19, "asymmetry": 0.18, "isotope": "33S", "quadrupole_coupling_size_MHz": 15.4, "highest_NQR_line_MHz": 7.75}, "S3": {"Vzz_1e21_V_per_m2": 10.5, "asymmetry": 0.24, "isotope": "33S", "quadrupole_coupling_size_MHz": 17.6, "highest_NQR_line_MHz": 8.87}, "S4": {"Vzz_1e21_V_per_m2": 9.74, "asymmetry": 0.73, "isotope": "33S", "quadrupole_coupling_size_MHz": 16.3, "highest_NQR_line_MHz": 8.87}}}, "ground_state": {"method": "r²SCAN", "program": "dft", "energy_above_hull_meV_per_atom": 64, "magnetic_order": "ferromagnetic"}, "notes_on_the_results": {"notes": ["At Cu, a coarser mesh of k-points changes the gradient by 14%.", "By Löwdin's projections, Cu's d orbitals hold 9.60 electrons, and dxy + dx²−y² − (dxz + dyz)/2 − dz² is +0.04, with z along the axis of Vzz. These counts move charge from anions to cations, so they compare only between sites with like neighbours, and to about 0.03 electron. A positive imbalance makes Vzz more positive, but uneven p orbitals, which aren't counted, often outweigh it.", "At Mg1, Mg2, Sn, S1, S2, S3 and S4, a coarser mesh of k-points may change the gradient by up to a quarter, or by 0.04 × 10²¹ V/m² where it is small.", "Where the asymmetry is near 1, Vzz's sign and axis say little.", "The remaining notes are on the crystal's structure and ground state.", "The ground state's Fermi level lies about 0.3 eV below a gap of about 0.6 eV, with 1 hole between them for every 14 atoms."]}, "run_times": {"this_property": ["r²SCAN single point with electric field gradients, 2 runs (14 atoms, spin-polarised): 59 s (300 k-points) and 1.9 min (9×9×9 k-mesh) on 16 vCPUs (AMD EPYC).", "r²SCAN single point (14 atoms, 384 k-points, spin-polarised): 65 s on 16 vCPUs (AMD EPYC).", "Together these used 64 vCPU-minutes."]}}